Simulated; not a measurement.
{"formula": "BaSr2Zn2Si2", "space_group": "R-3m", "property": "magnetic ground state among collinear orders", "method": {"name": "r²SCAN+rVV10", "program": "dft", "known_error": "On metals with no moment on V to Ni or in an f shell in our tests, it told rightly whether a magnet has a net moment or is an antiferromagnet in 4 of 7, gave moments to 7 of 18 that have no magnetic order, and made weak magnets' moments several times too large. Its competing phases and elements may have used any of our builds. Put on one zero, their energies agreed within 0.13 meV per atom in nine of ten, but about one magnetic run in fifty ended in another state."}, "notes": ["This is the lowest state found from two collinear starts."], "caution": "Some of these results are doubtful; see the notes after them.", "structure": {"cell": {"a": 4.297, "c": 39.091}, "sites": [["Ba", "3a", 0, 0, 0], ["Sr", "6c", 0, 0, 0.118], ["Zn", "6c", 0, 0, 0.3965], ["Si", "6c", 0, 0, 0.2701]], "relaxed_in": "r²SCAN+rVV10", "starting_structure": "a calculated one from the Alexandria database"}, "values": {"magnetic_order": "ferromagnetic", "kind_of_order_is_decided_in_this_method": false, "net_moment_μB_per_formula_unit": 0.26, "magnetisation_T": 0.015, "spin_polarisation_at_fermi_level_percent": -11}, "ground_state": {"method": "r²SCAN+rVV10", "program": "dft", "energy_above_hull_meV_per_atom": 42}, "notes_on_the_results": {"notes": ["The polarisation is averaged over about 0.1 eV, and is negative since it favours the minority spin.", "The magnetic order is undecided, since no order with opposed spins was tried. The values are for parallel spins. The moment lies between the atoms. DFT often gives a metal weak moments that the real one lacks, so this one's may not be real."]}}